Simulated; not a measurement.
{"material": "amorphous SiO₂/largely crystalline HfO₂ with an oxide layer of 50% Ga and 50% Nb", "family": "dipole layers between amorphous silica and largely crystalline hafnia", "design": {"dopant": "Ga", "codopant": "Nb", "share": 50}, "added_cations_1e14_per_cm2": {"Ga": 3.63, "Nb": 3.63}, "method": "Learned potentials made this structure. NEP89 quenched the two films, and PET-MAD relaxed them, and then, with every mass set to 25 u, melted the middle of the stack at 5000 K, held it at 3200 K for 4.5 ps, cooled it to 1400 K in 9 ps and then to 100 K, and relaxed it. r²SCAN at 500 eV (PAW, Γ point, dipole correction) then relaxed it for up to 12 steps, towards 0.12 eV/Å. Atoms tagged 0 stayed where the potentials put them, and those tagged 2 moved as one body. The undoped stacks' and crystalline oxides' values were calculated beforehand in the DFT code, with the same PAW files. A threshold shift is the vacuum step of a blank, which is the same stack with a layer of HfO₂, less this stack's.", "check_against_measurements": "This method missed its check: for six elements, differences between mean shifts were 0.32 V off, where 0.25 was allowed and predicting no change gives 0.44. That supports a large change's direction, and not its size. The other quantities are unchecked. No measured shift was compared for Ga. No measured shift was compared for Nb.", "limits": "There is no silicon channel, gate metal or fixed charge, and the layer was put at the interface by hand. The potentials have no explicit long-range electrostatics. PET-MAD's energies favour large dipoles more than r²SCAN's do, so it probably exaggerates differences between layers. The slab's free faces can set its gap. The melt's height is fixed by an assumed volume for each oxide, which the added thickness mostly repeats.", "note": "This is one small glass. Its step scatters from glass to glass by 0.6 to 1.2 V, depending on the layer, so only the mean of many is a prediction. A state's shares are as the DFT code divides it among the atoms, and another division would give other shares.", "zero_of_the_shifts": "The blank only adds HfO₂ to HfO₂, which should shift nothing, yet its vacuum step lies 0.26 ± 0.05 V from that of the stack with no layer, for an unknown cause. So the zero of these shifts is unsure by about that much, and those from the blank were mostly more negative than the measured ones. This layer's mean shift is negative from the blank and positive from the stack with no layer, so the calculation doesn't show which way it moves a threshold.", "threshold_shift_of_all_cells_V": {"mean": -0.053, "standard_error": 0.07, "cells": 127, "mean_from_the_stack_with_no_layer": 0.209}, "r2SCAN": {"vacuum_step_hafnia_less_silica_eV": -1.354, "slab_gap_eV": 3.021, "highest_filled_state_shares": {"O": 0.94, "Si": 0.0, "Hf": 0.06, "Ga": 0.0, "Nb": 0.0}, "lowest_empty_state_shares": {"O": 0.35, "Si": 0.0, "Hf": 0.06, "Ga": 0.01, "Nb": 0.58}, "threshold_shift_V": 0.62, "largest_force_left_eV_per_angstrom": 0.093, "dopants": {"Ga": {"effective_coordination_number": 3.86, "oxygen_bond_angstrom": 1.842, "share_of_its_oxygens_on_Si": 0.43, "share_of_its_oxygens_on_Hf": 0.43}, "Nb": {"effective_coordination_number": 4.54, "oxygen_bond_angstrom": 1.91, "share_of_its_oxygens_on_Si": 0.06, "share_of_its_oxygens_on_Hf": 0.71}}, "Si_O_Si_bridges": 45, "oxygens_on_one_Si": 6, "O_O_bonds": 0}, "structure_from_the_learned_potentials": {"cell_angstrom": [10.5, 10.5, 29.0], "elements": "O O Si O O O O O O O Si O O O Si Si O O Si Si O O Si Si O O Si O Si Si O Si Si Si Si Si O Si Si O Si O Si O O O O O Si O O O O O O Si O O O O O O O Si O O Si O O O O O O Hf Hf Hf O O O Hf O O O O O Hf O O O Hf Hf Hf O O O Hf O O O O O Hf O O O O O O O Hf O O O O Hf O Hf O O Hf Hf O O O Hf O O O O O Hf O Hf Hf Hf Hf O Hf O O O Hf O Hf O O Ga Nb Nb O O Ga O O Ga Nb O Nb O O O O Ga O O O O O", "tags": "101000101101001011110110100000111000111111111010111100001000001000010111221122212111221111121222212112122121221211111212211122222221111211122221111111111111111111111111", "positions_angstrom": [[8.67, 8.863, 9.949], [10.096, 2.97, 6.003], [1.148, 9.309, 11.013], [10.276, 7.886, 8.126], [8.275, 9.634, 7.483], [0.673, 5.413, 7.244], [10.137, 3.378, 10.988], [6.567, 9.819, 5.338], [1.232, 5.968, 9.542], [3.257, 2.807, 11.06], [7.968, 6.648, 6.352], [5.498, 6.828, 12.517], [10.433, 0.871, 7.547], [6.603, 4.826, 8.344], [6.28, 7.851, 11.556], [10.237, 1.318, 5.993], [7.24, 3.939, 19.492], [6.72, 9.062, 15.169], [7.381, 1.81, 11.541], [1.701, 6.273, 11.044], [8.426, 7.992, 5.496], [2.652, 9.654, 11.538], [4.646, 5.57, 11.937], [3.906, 7.888, 7.902], [0.985, 5.399, 12.2], [9.047, 0.356, 5.368], [1.273, 0.52, 8.378], [5.052, 3.951, 6.522], [8.095, 9.594, 5.87], [8.754, 8.41, 8.434], [6.539, 7.069, 10.145], [4.01, 9.551, 10.608], [3.397, 1.925, 9.75], [2.573, 0.771, 5.838], [4.541, 2.48, 6.973], [5.128, 10.182, 6.003], [1.081, 7.736, 11.244], [9.889, 2.859, 12.486], [8.695, 9.42, 11.467], [7.733, 8.281, 12.217], [6.724, 5.464, 9.848], [4.13, 0.497, 9.977], [0.246, 5.591, 13.61], [3.292, 6.154, 11.247], [7.588, 3.933, 16.283], [2.347, 10.496, 7.274], [7.116, 0.763, 17.069], [4.578, 6.407, 7.753], [8.965, 3.634, 9.879], [7.855, 2.457, 10.11], [5.363, 9.172, 11.406], [8.234, 5.037, 10.277], [7.896, 7.128, 7.921], [5.435, 1.147, 6.685], [3.135, 2.264, 6.177], [9.962, 4.317, 6.965], [7.896, 0.287, 11.56], [4.354, 2.448, 8.58], [2.32, 7.533, 7.663], [6.473, 6.124, 5.995], [8.878, 5.3, 6.242], [1.109, 0.936, 5.158], [3.921, 8.456, 9.414], [0.96, 6.769, 8.138], [9.624, 3.639, 8.412], [4.681, 8.892, 6.888], [5.628, 5.337, 7.145], [1.882, 1.786, 9.154], [3.78, 10.468, 5.079], [10.273, 9.74, 11.8], [8.284, 2.577, 12.706], [1.013, 9.872, 9.499], [5.732, 5.543, 21.91], [6.987, 2.041, 23.492], [5.918, 5.64, 16.33], [8.597, 4.043, 18.114], [8.455, 5.545, 22.097], [5.733, 2.042, 21.91], [5.695, 0.292, 23.867], [3.554, 7.34, 18.273], [5.693, 7.298, 23.866], [6.996, 6.424, 14.898], [1.892, 7.156, 19.738], [9.138, 9.453, 14.107], [0.44, 3.794, 23.858], [9.571, 7.293, 22.385], [7.194, 0.106, 20.03], [10.268, 3.831, 16.457], [7.222, 8.93, 18.032], [0.497, 1.782, 16.523], [8.441, 0.193, 18.606], [6.989, 9.04, 23.492], [7.201, 7.294, 20.0], [3.207, 2.044, 22.106], [5.735, 9.038, 21.908], [9.57, 3.793, 22.384], [0.441, 0.293, 23.859], [9.901, 7.305, 20.221], [8.457, 9.042, 22.098], [4.532, 4.01, 20.277], [4.465, 0.084, 20.252], [4.319, 7.296, 22.396], [1.058, 0.338, 15.389], [8.136, 7.292, 23.915], [2.882, 3.794, 23.918], [4.581, 7.368, 20.059], [5.694, 3.796, 23.867], [8.996, 7.624, 16.367], [8.134, 3.793, 23.91], [1.732, 9.042, 23.492], [9.881, 3.781, 20.161], [0.44, 7.293, 23.859], [1.842, 3.696, 19.633], [9.296, 1.637, 15.29], [6.102, 5.498, 19.842], [0.301, 1.646, 12.915], [0.484, 2.023, 19.836], [0.483, 5.537, 21.902], [7.268, 5.917, 17.839], [1.733, 5.541, 23.49], [6.988, 5.543, 23.491], [9.852, 5.658, 18.297], [3.86, 2.052, 14.012], [9.465, 2.018, 18.194], [9.57, 0.294, 22.386], [3.205, 9.046, 22.106], [2.881, 0.294, 23.921], [3.205, 5.545, 22.104], [0.48, 2.041, 21.904], [8.136, 0.292, 23.913], [4.321, 0.294, 22.397], [9.859, 0.341, 20.235], [8.643, 7.386, 18.469], [0.775, 8.957, 19.806], [6.004, 9.03, 19.855], [4.321, 3.796, 22.395], [4.772, 5.465, 18.294], [3.572, 3.84, 18.612], [1.932, 0.216, 20.261], [0.482, 9.039, 21.904], [8.453, 2.042, 22.098], [1.734, 2.043, 23.49], [2.879, 7.294, 23.919], [0.732, 5.508, 19.783], [4.505, 0.414, 16.039], [9.807, 9.14, 18.397], [4.417, 2.824, 12.425], [8.351, 7.82, 14.704], [3.914, 2.221, 15.782], [4.425, 4.515, 13.108], [1.472, 1.272, 18.179], [10.222, 0.38, 14.123], [2.239, 5.483, 17.78], [2.169, 3.018, 16.181], [8.841, 3.381, 15.134], [3.224, 0.228, 18.852], [5.869, 1.907, 11.922], [6.017, 9.867, 16.611], [9.595, 6.686, 13.701], [4.65, 7.191, 16.561], [4.717, 9.308, 18.176], [5.555, 4.821, 10.782], [1.343, 4.816, 16.323], [3.93, 1.914, 18.087], [2.28, 9.095, 18.274], [1.31, 5.72, 14.802], [9.943, 4.08, 13.686], [4.801, 3.786, 16.263]]}, "structure_after_r2SCAN": {"cell_angstrom": [10.5, 10.5, 29.0], "elements": "O O Si O O O O O O O Si O O O Si Si O O Si Si O O Si Si O O Si O Si Si O Si Si Si Si Si O Si Si O Si O Si O O O O O Si O O O O O O Si O O O O O O O Si O O Si O O O O O O Hf Hf Hf O O O Hf O O O O O Hf O O O Hf Hf Hf O O O Hf O O O O O Hf O O O O O O O Hf O O O O Hf O Hf O O Hf Hf O O O Hf O O O O O Hf O Hf Hf Hf Hf O Hf O O O Hf O Hf O O Ga Nb Nb O O Ga O O Ga Nb O Nb O O O O Ga O O O O O", "tags": "101000101101001011110110100000111000111111111010111100001000001000010111221122212111221111121222212112122121221211111212211122222221111211122221111111111111111111111111", "positions_angstrom": [[8.658, 8.894, 9.932], [10.096, 2.97, 6.003], [1.165, 9.297, 11.009], [10.276, 7.886, 8.126], [8.275, 9.634, 7.483], [0.673, 5.413, 7.244], [10.19, 3.382, 11.016], [6.567, 9.819, 5.338], [1.29, 5.971, 9.54], [3.293, 2.795, 11.076], [7.968, 6.648, 6.352], [5.608, 6.81, 12.579], [10.433, 0.871, 7.547], [6.603, 4.826, 8.344], [6.356, 7.858, 11.617], [10.237, 1.318, 5.993], [7.539, 3.838, 19.683], [7.175, 8.98, 15.343], [7.446, 1.85, 11.623], [1.795, 6.284, 11.032], [8.426, 7.992, 5.496], [2.67, 9.65, 11.532], [4.715, 5.597, 11.95], [3.906, 7.888, 7.902], [1.167, 5.358, 12.202], [9.047, 0.356, 5.368], [1.273, 0.52, 8.378], [5.052, 3.951, 6.522], [8.095, 9.594, 5.87], [8.754, 8.41, 8.434], [6.605, 7.084, 10.193], [4.043, 9.542, 10.621], [3.421, 1.914, 9.763], [2.573, 0.771, 5.838], [4.541, 2.48, 6.973], [5.128, 10.182, 6.003], [1.121, 7.722, 11.25], [10.007, 2.807, 12.51], [8.719, 9.45, 11.438], [7.805, 8.34, 12.263], [6.773, 5.483, 9.846], [4.184, 0.504, 10.02], [0.5, 5.494, 13.65], [3.396, 6.238, 11.23], [7.944, 3.84, 16.468], [2.347, 10.496, 7.274], [7.507, 0.678, 17.241], [4.578, 6.407, 7.753], [9.015, 3.652, 9.906], [7.886, 2.506, 10.186], [5.38, 9.14, 11.441], [8.297, 5.074, 10.252], [7.896, 7.128, 7.921], [5.435, 1.147, 6.685], [3.135, 2.264, 6.177], [9.962, 4.317, 6.965], [7.925, 0.315, 11.577], [4.354, 2.448, 8.58], [2.32, 7.533, 7.663], [6.473, 6.124, 5.995], [8.878, 5.3, 6.242], [1.109, 0.936, 5.158], [3.943, 8.472, 9.407], [0.96, 6.769, 8.138], [9.624, 3.639, 8.412], [4.681, 8.892, 6.888], [5.628, 5.337, 7.145], [1.901, 1.764, 9.174], [3.78, 10.468, 5.079], [10.286, 9.715, 11.798], [8.412, 2.552, 12.775], [1.011, 9.865, 9.497], [6.049, 5.414, 22.061], [7.304, 1.912, 23.643], [6.308, 5.512, 16.436], [8.904, 3.916, 18.327], [8.772, 5.417, 22.248], [6.05, 1.913, 22.061], [6.012, 0.164, 24.018], [3.877, 7.206, 18.346], [6.01, 7.169, 24.017], [7.373, 6.336, 15.043], [2.206, 7.042, 19.92], [9.699, 9.335, 14.426], [0.757, 3.665, 24.009], [9.888, 7.165, 22.536], [7.536, -0.03, 20.184], [10.62, 3.798, 16.563], [7.571, 8.819, 18.181], [0.878, 1.8, 16.684], [8.795, 0.066, 18.771], [7.306, 8.911, 23.643], [7.506, 7.176, 20.17], [3.524, 1.916, 22.257], [6.052, 8.91, 22.059], [9.887, 3.665, 22.535], [0.758, 0.164, 24.01], [10.218, 7.189, 20.388], [8.774, 8.914, 22.249], [4.785, 3.898, 20.404], [4.784, -0.059, 20.405], [4.636, 7.168, 22.547], [1.567, 0.545, 15.41], [8.454, 7.163, 24.066], [3.199, 3.665, 24.069], [4.909, 7.226, 20.113], [6.011, 3.667, 24.018], [9.389, 7.416, 16.553], [8.451, 3.665, 24.061], [2.049, 8.914, 23.642], [10.188, 3.646, 20.336], [0.757, 7.165, 24.01], [2.119, 3.604, 19.715], [9.669, 1.592, 15.439], [6.366, 5.386, 19.959], [0.426, 1.577, 12.892], [0.811, 1.9, 19.991], [0.8, 5.409, 22.053], [7.573, 5.806, 18.019], [2.05, 5.413, 23.641], [7.306, 5.415, 23.642], [10.153, 5.523, 18.494], [3.876, 2.075, 14.061], [9.814, 1.928, 18.348], [9.887, 0.166, 22.537], [3.522, 8.917, 22.257], [3.198, 0.166, 24.072], [3.523, 5.416, 22.255], [0.797, 1.913, 22.055], [8.453, 0.164, 24.064], [4.638, 0.166, 22.548], [10.188, 0.227, 20.387], [8.956, 7.262, 18.652], [1.125, 8.835, 19.965], [6.327, 8.924, 19.982], [4.638, 3.667, 22.546], [5.092, 5.239, 18.341], [3.846, 3.695, 18.716], [2.261, 0.109, 20.414], [0.799, 8.91, 22.055], [8.77, 1.914, 22.248], [2.051, 1.914, 23.641], [3.196, 7.165, 24.07], [1.035, 5.413, 19.962], [5.01, 0.422, 15.985], [10.155, 9.009, 18.559], [4.432, 2.842, 12.455], [8.761, 7.746, 14.908], [4.215, 2.154, 15.803], [4.422, 4.542, 13.099], [1.79, 1.129, 18.316], [10.6, 0.387, 14.257], [2.558, 5.488, 17.876], [2.579, 3.066, 16.535], [9.192, 3.332, 15.29], [3.561, 0.119, 18.99], [5.95, 1.973, 12.068], [6.394, 9.824, 16.731], [9.87, 6.606, 13.782], [5.043, 7.093, 16.723], [5.068, 9.294, 18.256], [5.623, 4.837, 10.802], [1.679, 4.813, 16.419], [4.284, 1.775, 18.185], [2.635, 8.967, 18.427], [1.594, 5.576, 14.82], [10.166, 4.0, 13.74], [5.237, 3.645, 16.11]]}, "run_times": ["melt and quench of 2 cells with the learned potential PET-MAD, 64 runs (168 atoms): 3,096 to 5,842 s each on 4 vCPUs (AMD EPYC, Intel Xeon).", "r²SCAN relaxation, 127 runs (168 atoms): 116 to 860 s each on 16 vCPUs (AMD EPYC, Intel Xeon).", "HSE06 single point, 4 runs (168 atoms): 423 to 811 s each on 16 vCPUs (AMD EPYC, Intel Xeon)."]}